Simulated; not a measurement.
{"formula": "Na3LiAg4F8", "space_group": "C2/m", "property": "refractive index and optical absorption", "method": {"name": "r²SCAN by independent particles, moved to HSE06's gap, without excitons, local fields, phonons or spin–orbit coupling", "program": "dft", "known_error": "In our tests on 54 crystals with direct gaps over 1.2 eV, it missed the refractive index measured below the gap by 3% on average, while Abbe numbers were about a quarter too high, and absorption near the edge was often only half the measured."}, "notes": ["The onsets share the error of HSE06's gap. In our tests on 80 compounds of Cu or Ag, HSE06 missed the measured gap by 0.35 eV on average, and was usually too narrow.", "The remaining notes are on the crystal's structure and ground state.", "r²SCAN puts Cu's and Ag's filled d levels too high, so such a compound's gap is typically 1 to 2 eV too narrow, and can close."], "caution": "Some of these results are doubtful; see the notes after them.", "structure": {"cell": {"a": 11.002, "b": 6.353, "c": 6.849, "beta": 121.6}, "sites": [["Na", "2a", 0, 0, 0], ["Na", "4e", 0.25, 0.25, 0], ["Li", "2b", 0, 0.5, 0], ["Ag", "2c", 0, 0, 0.5], ["Ag", "2d", 0, 0.5, 0.5], ["Ag", "4f", 0.25, 0.25, 0.5], ["F", "4i", 0.2384, 0, 0.2191], ["F", "4i", 0.2786, 0, 0.7946], ["F", "8j", 0.0106, 0.2589, 0.7871]], "relaxed_in": "r²SCAN", "starting_structure": "a calculated one from the Alexandria database"}, "values": {"refractive_index_at_long_wavelengths": 1.64, "electronic_permittivity": 2.69, "refractive_index_at_589_nm": 1.66, "refractive_index_at_589_nm_by_polarisation": {"perpendicular to the ab plane": 1.65, "along b": 1.67, "along a": 1.68}, "birefringence_at_long_wavelengths": 0.029, "birefringence_at_589_nm": 0.029, "abbe_number": 35, "onset_of_direct_absorption_at_1_per_μm_eV": 3.91, "onset_above_band_gap_eV": 0.69, "onset_of_direct_absorption_at_10_per_μm_eV": 5.6, "direct_absorption_at_589_nm_per_μm": 0, "efficiency_of_an_ideal_solar_cell_0.5_μm_thick_by_direct_absorption_percent": 0.4}, "ground_state": {"method": "r²SCAN", "program": "dft", "energy_above_hull_meV_per_atom": 26, "magnetic_order": "none"}, "notes_on_the_results": {"notes": ["Every transition is moved up by 1.41 eV, which makes the least direct gap 3.23 eV, as in HSE06. That is also its band gap. The calculated cell is nearly 4 copies of a smaller one, whose bands it folds together, so the least direct gap here may be an indirect gap of that smaller cell.", "The transition across r²SCAN's least direct gap, at Γ in this cell's folded zone, is forbidden or nearly so: its Kane energy 2|p|²/m is under 0.01 eV. The first transition at that point whose mean Kane energy is 1 eV or more lies 2.32 eV higher.", "Direct absorption that is under 1 per μm, but can still matter in a thick piece, begins at the least direct gap of 3.23 eV.", "Some polarisation reaches 1 per μm at 3.82 eV, and at 3.99 eV all of them do, a spread of 0.17 eV. The first polarisation lies nearly perpendicular to the ab plane and the last along b, 90° apart.", "Up to 10 eV, the mean ε₂, smoothed by 0.1 eV, has peaks of 1.8 at 7.2 eV and 1.9 at 8.2 eV.", "Spin–orbit coupling, which is left out, narrows the band gap by 0.07 eV, and may move the onsets by as much."]}, "run_times": {"this_property": ["HSE06 single point with band energies (16 atoms, 48 k-points, bands at 4 k-points): 16 s on 16 vCPUs (Intel Xeon).", "r²SCAN single point with independent-particle optics (16 atoms, 84 k-points, 127 bands, k·p interpolation between the k-points): 81 s on 4 vCPUs (Intel Xeon).", "r²SCAN single point with independent-particle optics (16 atoms, 84 k-points, 1 k-point for the optics, 23 empty bands): 21 s on 4 vCPUs (Intel Xeon).", "Together these used 11 vCPU-minutes."]}}